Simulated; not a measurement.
{"series": "The ions of MoCl₂₋ₙIₙ, in the gas", "what_changes": "the number of Cl ligands that I replaces, n", "about": "These values are gathered from the members' own records, and the series may have further members that aren't given here. A pair of members is compared in the methods that have both. The methods disagree on it if two put it in opposite orders, each by more than any stated margin, and it's otherwise too close to tell if one is within that margin. Signs are counted likewise. A percentage is null where the mean size is within the margin. Agreement between methods doesn't show that they're right.", "quantities": [{"quantity": "the vertical ionisation energy, in eV", "methods_and_checks": ["Single points in PySCF, in a triple-zeta basis with diffuse functions (quadruple zeta for CCSD(T)), on ωB97X-D3(BJ) structures, with a shared spin–orbit shift and, unless the value is vertical, zero-point energy. A member may never have been made. The check that follows covers only the members that are marked as within it. On 24 measured vertical ionisation energies of transition metals' compounds (d⁰ and d¹⁰ halides and oxides, metallocenes and two carbonyls), ωB97M-V is off by a mean of 0.22 eV (2.3%), which passes the limit of 5% that was set beforehand, as do its trends."], "members": [{"member": "MoCl2", "ωB97M-V": 8.88, "PBE0-D3(BJ)": 8.83, "r²SCAN-D4": 8.67, "B2GP-PLYP-D3(BJ)": 8.73, "CCSD(T)": 8.78}, {"member": "MoClI", "ωB97M-V": 8.59, "PBE0-D3(BJ)": 8.44, "r²SCAN-D4": 8.27, "B2GP-PLYP-D3(BJ)": 8.35, "CCSD(T)": 8.37}, {"member": "MoI2", "ωB97M-V": 8.36, "PBE0-D3(BJ)": 8.13, "r²SCAN-D4": 7.96, "B2GP-PLYP-D3(BJ)": 7.98, "CCSD(T)": 8.05}], "agreement": {"margin": 0.05, "all methods": {"on_each_member's_sign": {"agree": 3, "disagree": 0}, "on_each_pair's_order": {"agree": 3, "disagree": 0}}, "PBE0-D3(BJ) against ωB97M-V": {"on_each_member's_sign": {"agree": 3, "disagree": 0}, "on_each_pair's_order": {"agree": 3, "disagree": 0}, "mean_difference": -0.143, "mean_absolute_difference_as_percent_of_the_mean_size": 1.7, "mean_absolute_difference_in_changes_between_members_as_percent_of_their_mean_size": 34.6}, "r²SCAN-D4 against ωB97M-V": {"on_each_member's_sign": {"agree": 3, "disagree": 0}, "on_each_pair's_order": {"agree": 3, "disagree": 0}, "mean_difference": -0.31, "mean_absolute_difference_as_percent_of_the_mean_size": 3.6, "mean_absolute_difference_in_changes_between_members_as_percent_of_their_mean_size": 36.5}, "B2GP-PLYP-D3(BJ) against ωB97M-V": {"on_each_member's_sign": {"agree": 3, "disagree": 0}, "on_each_pair's_order": {"agree": 3, "disagree": 0}, "mean_difference": -0.257, "mean_absolute_difference_as_percent_of_the_mean_size": 3.0, "mean_absolute_difference_in_changes_between_members_as_percent_of_their_mean_size": 44.2}, "CCSD(T) against ωB97M-V": {"on_each_member's_sign": {"agree": 3, "disagree": 0}, "on_each_pair's_order": {"agree": 3, "disagree": 0}, "mean_difference": -0.21, "mean_absolute_difference_as_percent_of_the_mean_size": 2.4, "mean_absolute_difference_in_changes_between_members_as_percent_of_their_mean_size": 40.4}}}, {"quantity": "the adiabatic ionisation energy, in eV", "methods_and_checks": ["Single points in PySCF, in a triple-zeta basis with diffuse functions (quadruple zeta for CCSD(T)), on ωB97X-D3(BJ) structures, with a shared spin–orbit shift and, unless the value is vertical, zero-point energy. A member may never have been made. Each ion has the lowest form that any start reached. Other isomers weren't searched for, and may lie lower. The check that follows covers only the members that are marked as within it. On 23 measured adiabatic ionisation energies of transition metals' compounds (small oxides, carbonyls, Cp compounds and three monofluorides), ωB97M-V is off by a mean of 0.22 eV (2.9%), which passes the limit of 5% that was set beforehand, as do its trends."], "members": [{"member": "MoCl2", "ωB97M-V": 8.69, "PBE0-D3(BJ)": 8.64, "r²SCAN-D4": 8.52, "B2GP-PLYP-D3(BJ)": 8.56, "CCSD(T)": 8.62}, {"member": "MoClI", "ωB97M-V": 8.49, "PBE0-D3(BJ)": 8.36, "r²SCAN-D4": 8.24, "B2GP-PLYP-D3(BJ)": 8.23, "CCSD(T)": 8.32}, {"member": "MoI2", "ωB97M-V": 8.31, "PBE0-D3(BJ)": 8.12, "r²SCAN-D4": 7.99, "B2GP-PLYP-D3(BJ)": 7.94, "CCSD(T)": 8.06}], "agreement": {"margin": 0.05, "all methods": {"on_each_member's_sign": {"agree": 3, "disagree": 0}, "on_each_pair's_order": {"agree": 3, "disagree": 0}}, "PBE0-D3(BJ) against ωB97M-V": {"on_each_member's_sign": {"agree": 3, "disagree": 0}, "on_each_pair's_order": {"agree": 3, "disagree": 0}, "mean_difference": -0.123, "mean_absolute_difference_as_percent_of_the_mean_size": 1.5, "mean_absolute_difference_in_changes_between_members_as_percent_of_their_mean_size": 36.8}, "r²SCAN-D4 against ωB97M-V": {"on_each_member's_sign": {"agree": 3, "disagree": 0}, "on_each_pair's_order": {"agree": 3, "disagree": 0}, "mean_difference": -0.247, "mean_absolute_difference_as_percent_of_the_mean_size": 2.9, "mean_absolute_difference_in_changes_between_members_as_percent_of_their_mean_size": 39.5}, "B2GP-PLYP-D3(BJ) against ωB97M-V": {"on_each_member's_sign": {"agree": 3, "disagree": 0}, "on_each_pair's_order": {"agree": 3, "disagree": 0}, "mean_difference": -0.253, "mean_absolute_difference_as_percent_of_the_mean_size": 3.0, "mean_absolute_difference_in_changes_between_members_as_percent_of_their_mean_size": 63.2}, "CCSD(T) against ωB97M-V": {"on_each_member's_sign": {"agree": 3, "disagree": 0}, "on_each_pair's_order": {"agree": 3, "disagree": 0}, "mean_difference": -0.163, "mean_absolute_difference_as_percent_of_the_mean_size": 1.9, "mean_absolute_difference_in_changes_between_members_as_percent_of_their_mean_size": 47.4}}}, {"quantity": "the adiabatic electron affinity, in eV", "methods_and_checks": ["Single points in PySCF, in a triple-zeta basis with diffuse functions (quadruple zeta for CCSD(T)), on ωB97X-D3(BJ) structures, with a shared spin–orbit shift and, unless the value is vertical, zero-point energy. A member may never have been made. Each ion has the lowest form that any start reached. Other isomers weren't searched for, and may lie lower. The check that follows covers only the members that are marked as within it. On 36 measured adiabatic electron affinities of transition metals' compounds (mostly oxides and carbonyls, with only two halides), ωB97M-V is off by a mean of 0.20 eV (9.8%), which passes the limit of 12% that was set beforehand, as do its trends."], "members": [{"member": "MoCl2", "ωB97M-V": 2.35, "PBE0-D3(BJ)": 2.38, "r²SCAN-D4": 2.34, "B2GP-PLYP-D3(BJ)": 2.36, "CCSD(T)": 2.45}, {"member": "MoClI", "ωB97M-V": 2.64, "PBE0-D3(BJ)": 2.62, "r²SCAN-D4": 2.57, "B2GP-PLYP-D3(BJ)": 2.59, "CCSD(T)": 2.69}, {"member": "MoI2", "ωB97M-V": 2.91, "PBE0-D3(BJ)": 2.86, "r²SCAN-D4": 2.79, "B2GP-PLYP-D3(BJ)": 2.8, "CCSD(T)": 2.92}], "agreement": {"margin": 0.05, "all methods": {"on_each_member's_sign": {"agree": 3, "disagree": 0}, "on_each_pair's_order": {"agree": 3, "disagree": 0}}, "PBE0-D3(BJ) against ωB97M-V": {"on_each_member's_sign": {"agree": 3, "disagree": 0}, "on_each_pair's_order": {"agree": 3, "disagree": 0}, "mean_difference": -0.0133, "mean_absolute_difference_as_percent_of_the_mean_size": 1.3, "mean_absolute_difference_in_changes_between_members_as_percent_of_their_mean_size": 14.3}, "r²SCAN-D4 against ωB97M-V": {"on_each_member's_sign": {"agree": 3, "disagree": 0}, "on_each_pair's_order": {"agree": 3, "disagree": 0}, "mean_difference": -0.0667, "mean_absolute_difference_as_percent_of_the_mean_size": 2.5, "mean_absolute_difference_in_changes_between_members_as_percent_of_their_mean_size": 19.6}, "B2GP-PLYP-D3(BJ) against ωB97M-V": {"on_each_member's_sign": {"agree": 3, "disagree": 0}, "on_each_pair's_order": {"agree": 3, "disagree": 0}, "mean_difference": -0.05, "mean_absolute_difference_as_percent_of_the_mean_size": 2.2, "mean_absolute_difference_in_changes_between_members_as_percent_of_their_mean_size": 21.4}, "CCSD(T) against ωB97M-V": {"on_each_member's_sign": {"agree": 3, "disagree": 0}, "on_each_pair's_order": {"agree": 3, "disagree": 0}, "mean_difference": 0.0533, "mean_absolute_difference_as_percent_of_the_mean_size": 2.0, "mean_absolute_difference_in_changes_between_members_as_percent_of_their_mean_size": 16.1}}}, {"quantity": "the peak of the total cross section for ionisation by electrons, in Å²", "methods_and_checks": ["The binary-encounter-Bethe (BEB) model, on PySCF's Hartree–Fock orbitals with its threshold moved to DFT's ionisation energy, or on G₀W₀'s levels from ωB97X-D3(BJ). Both have core potentials beyond Ne. On 1 measured peak cross section of a transition metal's compound, BEB on Hartree–Fock's levels is off by 0.30 Å² (2.0%), but that is too few to judge."], "members": [{"member": "MoCl2", "BEB on Hartree–Fock's levels": 11.1, "BEB on G₀W₀'s levels": 12.7}, {"member": "MoClI", "BEB on Hartree–Fock's levels": 13.1, "BEB on G₀W₀'s levels": 14.9}, {"member": "MoI2", "BEB on Hartree–Fock's levels": 15.4, "BEB on G₀W₀'s levels": 17.3}], "agreement": {"BEB on G₀W₀'s levels against BEB on Hartree–Fock's levels": {"on_each_member's_sign": {"agree": 3, "disagree": 0}, "on_each_pair's_order": {"agree": 3, "disagree": 0}, "mean_difference": 1.77, "mean_absolute_difference_as_percent_of_the_mean_size": 13.4, "mean_absolute_difference_in_changes_between_members_as_percent_of_their_mean_size": 7.0}}}, {"quantity": "the mean static electronic polarisability, in Å³", "methods_and_checks": ["ωB97M-V without its VV10 term, in PySCF, with all electrons in x2c-TZVPPall and diffuse functions. The polarisability is the electronic part alone, from the dipole in small static fields. The check that follows covers only the members that are marked as within it. On 16 measured polarisabilities (of hydrides, halides, three metallocenes and OsO4), ωB97M-V is off by a mean of 0.31 Å³ (3.6%), which passes the limit of 6% that was set beforehand, as do its trends."], "members": [{"member": "MoCl2", "ωB97M-V": 10.7}, {"member": "MoClI", "ωB97M-V": 14.1}, {"member": "MoI2", "ωB97M-V": 17.7}]}]}